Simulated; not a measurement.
{"formula": "BaMg2Si2", "space_group": "P2_1/m", "property": "relaxed structure and formation energy", "method": {"name": "r²SCAN", "program": "dft", "known_error": "On alloys and other crystals with few anions or none in our tests, it missed measured formation enthalpies by 0.05 eV per atom and volumes by 1.5% on average. Its competing phases and elements may have used any of our builds. Put on one zero, their energies agreed within 0.13 meV per atom in nine of ten, but about one magnetic run in fifty ended in another state."}, "notes": ["A learned potential took the relaxation's first steps, and DFT finished it. No distortion of lower symmetry was looked for, except any that an order of spins or orbitals brings, so the crystal may be unstable against one.", "The hull is built from a list of measured and predicted phases of these elements, in the same method. Most of those were relaxed by a learned potential and then loosely by DFT, which in a few left the potential's cell as it was.", "The states at the Fermi level are averaged over about 0.1 eV.", "A label such as Mg1 counts that element's sites, in the structure's order.", "The formation energy is relative to bcc Ba, hcp Mg and diamond Si."], "values": {"formation_energy_eV_per_atom": -0.354, "energy_above_hull_meV_per_atom": 50, "cohesive_energy_eV_per_atom": 3.31, "band_gap_eV": 0.0, "states_at_fermi_level_per_eV_per_atom": 0.16, "unenhanced_sommerfeld_coefficient_mJ_per_K2_per_mol_of_atoms": 0.38, "density_g_per_cm3": 3.32, "volume_Å3_per_atom": 24.2, "magnetic_order": "none", "dimensions_of_bonding": 3, "is_polar": false, "nearest_neighbours_Å": {"Si–Si": 2.62, "Mg–Si": 2.69, "Ba–Si": 3.37}, "neighbours": {"Ba": "7 Si at 3.37 to 3.59 Å and 8 Mg at 3.54 to 3.67 Å", "Mg1": "5 Si at 2.69 to 2.88 Å and 4 Ba (2 at 3.54 and 2 at 3.65 Å)", "Mg2": "4 Si (2 at 2.73 and 2 at 2.84 Å), 4 Mg (2 at 3.25 and 2 at 3.26 Å) and 4 Ba (2 at 3.58, 1 at 3.65 and 1 at 3.67 Å)", "Si1": "5 Mg (2 at 2.73, 1 at 2.75 and 2 at 2.84 Å) and 4 Ba (2 at 3.46 and 2 at 3.49 Å)", "Si2": "2 Si at 2.62 Å, 4 Mg (1 at 2.69, 1 at 2.70 and 2 at 2.88 Å) and 3 Ba (1 at 3.37 and 2 at 3.59 Å)"}, "lowest_mixture_of_other_formulas": [{"formula": "Ba2Mg3Si4", "space_group": "C2/m", "share_of_atoms": 0.45, "formation_energy_eV_per_atom": -0.415, "structure_is_from": "the Materials Project"}, {"formula": "BaMg4Si3", "space_group": "P4/mmm", "share_of_atoms": 0.4, "formation_energy_eV_per_atom": -0.339, "structure_is_from": "the Materials Project"}, {"formula": "BaMgSi", "space_group": "P4/nmm", "share_of_atoms": 0.15, "formation_energy_eV_per_atom": -0.477, "structure_is_from": "the Materials Project"}], "energy_above_that_mixture_meV_per_atom": 40}, "measured": ["Measured on BaMg2Si2 (I4/mmm): volume 23.98 Å³/atom (diffraction)."], "structure": {"cell": {"a": 4.738, "b": 4.466, "c": 11.465, "beta": 93.99}, "sites": [["Ba", "2e", 0.2054, 0.25, 0.2558], ["Mg", "2e", 0.3352, 0.25, 0.8775], ["Mg", "2e", 0.7489, 0.25, 0.4998], ["Si", "2e", 0.2722, 0.25, 0.637], ["Si", "2e", 0.8562, 0.25, 0.99]], "relaxed_in": "r²SCAN", "before_relaxation": {"source": "a calculated one from the Alexandria database", "space_group": "P2_1/m", "cell": {"a": 4.736, "b": 4.477, "c": 11.527, "beta": 93.82}, "sites": [["Ba", "2e", 0.2054, 0.25, 0.2552], ["Mg", "2e", 0.3333, 0.25, 0.876], ["Mg", "2e", 0.7493, 0.25, 0.5001], ["Si", "2e", 0.2718, 0.25, 0.6369], ["Si", "2e", 0.852, 0.25, 0.9908]]}}, "notes_on_the_results": {"notes": ["The crystal lies 50 meV per atom above another structure of this formula, a measured one (COD 7222654) in space group I4/mmm. That structure has a formation energy of −0.403 eV per atom and 23.8 Å³ per atom, and is listed with 5 atoms in its primitive cell. On its own mesh of k-points, that structure's gap is zero in r²SCAN.", "No moments survive from a start with parallel spins.", "It has no gap, as the valence and conduction bands overlap, by at least 0.50 eV."]}, "run_times": {"relaxation_and_ground_state": ["The learned potential PET-MAD, first guess at the structure, which DFT may not use (10 atoms): 9 s on 4 vCPUs (Intel Xeon).", "r²SCAN single point, 2 runs (10 atoms): 10 s (144 k-points, light settings) and 13 s (40 k-points, spin-polarised) on 4 vCPUs (Intel Xeon).", "r²SCAN single point, 2 runs (10 atoms): 5 s (384 k-points) and 12 s (144 k-points, spin-polarised, light settings) on 16 vCPUs.", "r²SCAN relaxation (10 atoms, 168 k-points, 5 steps): 6 s on 16 vCPUs (AMD EPYC).", "r²SCAN single point with band energies, 3 runs (10 atoms, 196 k-points): from 4 s (bands at 55 k-points) to 6 s (bands at 266 k-points) on 16 vCPUs (AMD EPYC), summing to 14 s.", "Together these used 12 vCPU-minutes."]}}